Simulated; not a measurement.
{"formula": "Ba2CrCl6", "space_group": "P2_1/c", "property": "refractive index and optical absorption", "method": {"name": "r²SCAN+U+rVV10 by independent particles, moved to HSE06's gap, without excitons, local fields, phonons or spin–orbit coupling", "program": "dft", "known_error": "We have no test on magnets, and in our tests on 54 other crystals with direct gaps over 1.2 eV, it missed the refractive index measured below the gap by 3% on average."}, "notes": ["In a magnet one shift for all transitions is crude, and those within an ion's own shell, which colour many such crystals, are missing.", "The onsets share the error of HSE06's gap. In our tests on 44 magnetic insulators of 3d metals, HSE06 missed the measured gap, mostly an edge of absorption, by 0.7 eV on average, and was usually too wide.", "The remaining notes are on the crystal's structure and ground state.", "In our tests on five chlorides and bromides, the gap in r²SCAN with a U was up to 1.5 eV too narrow.", "r²SCAN+U+rVV10 can choose the wrong magnetic order, or give one to a crystal that really has none."], "caution": "The crystal's structure or ground state is in some doubt; see the notes after the results.", "structure": {"cell": {"a": 6.395, "b": 8.212, "c": 11.278, "beta": 122.89}, "sites": [["Ba", "4e", 0.2902, 0.1111, 0.7366], ["Cr", "2a", 0, 0, 0], ["Cl", "4e", 0.161, 0.0187, 0.2466], ["Cl", "4e", 0.2163, 0.6914, 0.0525], ["Cl", "4e", 0.3597, 0.1514, 0.0409]], "relaxed_in": "r²SCAN+U+rVV10 (U = 1 eV on Cr)", "starting_structure": "a calculated one from the Alexandria database"}, "values": {"refractive_index_at_long_wavelengths": 1.74, "electronic_permittivity": 3.03, "refractive_index_at_589_nm": 1.76, "refractive_index_at_589_nm_by_polarisation": {"at 11° from a": 1.75, "along b": 1.76, "at 44° from c": 1.78}, "birefringence_at_long_wavelengths": 0.029, "birefringence_at_589_nm": 0.03, "abbe_number": 46, "onset_of_direct_absorption_at_1_per_μm_eV": 3.5, "onset_above_band_gap_eV": 0.07, "onset_of_direct_absorption_at_10_per_μm_eV": 5.98, "direct_absorption_at_589_nm_per_μm": 0, "efficiency_of_an_ideal_solar_cell_0.5_μm_thick_by_direct_absorption_percent": 0.5}, "ground_state": {"method": "r²SCAN+U+rVV10", "program": "dft", "energy_above_hull_meV_per_atom": 1, "magnetic_order": "ferromagnetic", "kind_of_order_is_decided_in_this_method": false}, "notes_on_the_results": {"notes": ["Every transition is moved up by 1.69 eV, which makes the least direct gap 3.44 eV, as in HSE06. That is also its band gap.", "The transition across r²SCAN+U+rVV10's least direct gap, at Γ, is forbidden or nearly so: its Kane energy 2|p|²/m is under 0.01 eV. The first transition at that point whose mean Kane energy is 1 eV or more lies 2.60 eV higher.", "The polarisations' onsets lie close together: their spread, from where one reaches 1 per μm to where all do, is 0.02 eV.", "Up to 10 eV, the mean ε₂, smoothed by 0.1 eV, has a peak of 0.71 at 6.8 eV.", "The remaining notes are on the crystal's structure and ground state.", "The magnetic order is undecided, since the lowest states are too close to rank with confidence."]}, "run_times": {"this_property": ["HSE06 single point with band energies (18 atoms, 16 k-points, bands at 4 k-points, spin-polarised): 71 s on 16 vCPUs (Intel Xeon).", "r²SCAN+U+rVV10 single point with independent-particle optics (18 atoms, 96 k-points, 24-point k-mesh for the optics, 199 bands, k·p interpolation between the k-points, spin-polarised): 95 s on 16 vCPUs (Intel Xeon).", "r²SCAN+U+rVV10 single point with independent-particle optics (18 atoms, 96 k-points, 1 k-point for the optics, 63 empty bands, spin-polarised): 74 s on 16 vCPUs (Intel Xeon).", "Together these used 64 vCPU-minutes."]}}